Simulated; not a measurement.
{"formula": "Ba3V4S13", "space_group": "C2/c", "property": "spin–orbit splittings at the band edges", "method": {"name": "r²SCAN with spin–orbit coupling", "program": "dft", "known_error": "In our tests on 11 semiconductors with no atom heavier than tellurium, r²SCAN's split-off energies were typically 5% under the measured ones (in Carrier and Wei, arXiv:cond-mat/0403409), while its gaps are usually too narrow, and its spin splittings have had only one test against measurement (Sakano et al., arXiv:1205.3005)."}, "notes": ["The bands, and so the gap, were made self-consistent with spin–orbit coupling, with no atom moved.", "The crystal has an inversion, which with time reversal keeps every level twofold, so no band's spins are split.", "Coordinates of k are in the reciprocal axes of the conventional cell.", "The remaining notes are on the crystal's structure and ground state.", "The gap in r²SCAN+rVV10 is typically 20 to 30% too narrow, by our tests."], "values": {"r²SCAN_gap_without_the_coupling_eV": 1.25, "r²SCAN_gap_with_the_coupling_eV": 1.25, "valence_top_at": "Γ", "conduction_bottom_at": "zone-boundary point k = (1, 0, 0)", "valence_spin_splitting_meV": 0, "valence_spin_splitting_coefficient_α_eV_Å": 0, "conduction_spin_splitting_meV": 0, "conduction_spin_splitting_coefficient_α_eV_Å": 0}, "structure": {"cell": {"a": 18.999, "b": 10.754, "c": 11.48, "beta": 115.98}, "sites": [["Ba", "4e", 0, 0.0635, 0.25], ["Ba", "8f", 0.2214, 0.121, 0.6997], ["V", "8f", 0.0922, 0.1886, 0.0247], ["V", "8f", 0.1085, 0.4955, 0.3742], ["S", "4e", 0, 0.39, 0.25], ["S", "8f", 0.0283, 0.1483, 0.5547], ["S", "8f", 0.1023, 0.3945, 0.0309], ["S", "8f", 0.1506, 0.1432, 0.2256], ["S", "8f", 0.1506, 0.0893, 0.9334], ["S", "8f", 0.1519, 0.4016, 0.767], ["S", "8f", 0.1847, 0.3519, 0.4726]], "relaxed_in": "r²SCAN+rVV10", "starting_structure": "a calculated one from the Open Quantum Materials Database"}, "ground_state": {"method": "r²SCAN+rVV10", "program": "dft", "energy_above_hull_meV_per_atom": 110, "magnetic_order": "none"}, "notes_on_the_results": {"notes": ["Without the coupling, neither edge is a threefold level that lies clear of the other bands, so no split-off energy is given."]}, "run_times": {"this_property": ["r²SCAN single point, 2 runs (40 atoms): 13 s (12 k-points) and 24 s (48 k-points) on 16 vCPUs (Intel Xeon).", "r²SCAN single point with band energies, 2 runs (40 atoms, 12 k-points): 14 s (bands at 10 k-points) and 26 s (bands at 32 k-points) on 16 vCPUs (Intel Xeon).", "r²SCAN+SOC single point with band energies (40 atoms, 12 k-points, with a search for the band edges over many further k-points): 1.9 min on 16 vCPUs (Intel Xeon).", "Together these used 51 vCPU-minutes."]}}